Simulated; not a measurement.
{"formula": "AgCdInSe3", "space_group": "Cm", "property": "point defect", "of": {"defect": "Y on Cd's site"}, "method": {"name": "DD-RSH-CAM supercell at one k-point, with the atoms held where r²SCAN+rVV10 left them after a search in PBEsol, and corrected for its size", "program": "VASP 6.6.1, with our DFT code for the band gap and the permittivities, and pydefect 0.10.1 for the correction", "known_error": "Seventeen donors' levels were 0.19 eV from measured ones on average, but the six deeper than 0.1 eV were 0.4 off and the worst 1.7."}, "notes": ["Those differ slightly, which adds to the error of any difference between the runs, and can by itself fail a check.", "Charges from +1 to −1 were calculated, in a supercell of 48 atoms whose images lie 10.5 Å apart. There, at one mean-value k-point, away from Γ, VASP relaxed nine defect structures with PBEsol, and then, with r²SCAN+rVV10, the best at each charge that the defect held. A relaxation stops, often at its first step in the second functional, once it is predicted to gain under 4 meV more in the first or 8 meV in the second, and that gain is counted. One that runs out of steps may have up to 50 meV left. The size correction (after Kumagai and Oba) uses a static permittivity of 10.0 to 11.1 by axis, from our DFT code's perturbation theory with r²SCAN. That functional gives this crystal a direct gap of only 0.22 eV, so the permittivity is a rough one, from a coarse k-mesh that avoids the points of high symmetry.", "A shallow level's depth isn't the hybrid's own, since the model takes its mass and permittivity from the study in r²SCAN.", "The remaining notes are on the crystal's structure and ground state.", "r²SCAN+rVV10 puts Cu's and Ag's filled d levels too high, so such a compound's gap is typically 0.6 to 1.1 eV too narrow, and can close."], "caution": "Some of these results are doubtful; see the notes after them.", "structure": {"cell": {"a": 14.222, "b": 4.262, "c": 6.125, "beta": 115.62}, "sites": [["Ag", "2a", 0, 0, 0], ["Cd", "2a", 0.3344, 0, 0.3319], ["In", "2a", 0.6626, 0, 0.6458], ["Se", "2a", 0.1652, 0, 0.9042], ["Se", "2a", 0.4988, 0, 0.2459], ["Se", "2a", 0.831, 0, 0.5826]], "relaxed_in": "r²SCAN+rVV10", "starting_structure": "a calculated one, made by putting other elements into a structure from the Materials Project or the Crystallography Open Database and relaxing it with the learned potential PET-OMat"}, "values": {"host_band_gap_eV": 1.1, "stable_charges": [1, 0], "transition_levels": [{"charges": "+1/0", "above_valence_band_eV": 1.08, "below_conduction_band_eV": 0.01, "kind": "shallow donor"}]}, "ground_state": {"method": "r²SCAN+rVV10", "program": "our DFT code", "energy_above_hull_meV_per_atom": 14, "magnetic_order": "none"}, "notes_on_the_results": {"notes": ["VASP then ran DD-RSH-CAM on two of the defect's structures and on the perfect cell, with the atoms held. Those are the states that were stable in r²SCAN or might become so, and the hybrid hasn't tested any other charge. The valence-band top is the perfect cell's highest level, moved by r²SCAN's step from its k-point to the true top, and the gap of 1.1 eV is DD-RSH-CAM's by our DFT code. DD-RSH-CAM's share of exact exchange falls from 100% at short range to 12% at long range, which is the inverse of the crystal's electronic permittivity, and is half way between at 0.4 Å.", "As the Fermi level rises through the gap, the defect's charge goes from +1 to 0. (+1/0) is shallow: no deeper state of its electron was found, and a hydrogen-like model with a calculated band mass of 0.09 free-electron masses binds it by roughly 0.011 eV. No negative state was found to be stable in the gap.", "Counting from the valence-band top, the study from r²SCAN+rVV10's energies, in HSE06's gap of 0.7 eV, has (+1/0) shallow, about 0.011 eV from the conduction-band bottom by a hydrogen-like model.", "At a charge of +1, it has 4 Se at 2.70 to 2.77 Å, where Cd had 4 Se at 2.61 to 2.68 Å.", "At a charge of −1 the extra electrons spread widely from each of the search's usual starting structures that settled in PBEsol, whose conduction band lies too low. So three distorted starting structures were relaxed again at a k-point where that band lies 0.16 eV higher. The lowest structure that kept those electrons localised was relaxed in r²SCAN+rVV10 at the usual k-point, and kept them there too.", "With so narrow a gap in r²SCAN the bands are far from parabolic, so the band mass is rough, and so is a shallow level's depth. Only the nearest neighbours are listed, so longer bonds may be left out."]}, "run_times": {"this_property": ["Our DFT code, r²SCAN DFPT permittivity and Born charges with their ground state (6 atoms, 243 k-points, further k-points of its own for the field's response): 3.5 min on 4 vCPUs (Intel Xeon 6975P-C).", "Our DFT code, RPA@r²SCAN dielectric matrix at one q-point with its ground state (6 atoms, 6 k-points, 698 empty bands, 150 eV screening cutoff): 18 s on 16 vCPUs (AMD EPYC).", "Our DFT code, DD-RSH-CAM single point (6 atoms, 135 k-points): 3.2 min on 16 vCPUs (AMD EPYC).", "Our DFT code, DD-RSH-CAM's screened stand-in single point with band energies (6 atoms, 135 k-points, bands at 1 k-point): 2.8 min on 16 vCPUs (AMD EPYC).", "Our DFT code, r²SCAN single point, 2 runs (6 atoms): 9 s (60 k-points) and 12 s (243 k-points) on 4 vCPUs.", "Our DFT code, r²SCAN single point with band energies, 4 runs (6 atoms, 135 k-points): from 10 s (bands at 5 k-points) to 32 s (bands at 205 k-points) on 4 vCPUs, summing to 80 s.", "Our DFT code, HSE06 single point with band energies, 2 runs (6 atoms, 135 k-points): 2.5 min (bands at 1 k-point) and 3.6 min (bands at 5 k-points) on 16 vCPUs (AMD EPYC).", "Our DFT code, HSE06 single point (6 atoms, 135 k-points): 2.6 min on 16 vCPUs (AMD EPYC).", "Our DFT code, r²SCAN DFPT permittivity and Born charges with their ground state (6 atoms, 48 k-points): 3.6 min on 4 vCPUs (AMD EPYC).", "Our DFT code, r²SCAN DFPT Γ-point phonons with their ground state (6 atoms, 48 k-points): 4.3 min on 16 vCPUs (AMD EPYC).", "pydefect, finite-size charge corrections, 13 runs: 2 to 3 s each on 4 vCPUs, summing to 30 s.", "Its runs, timed or not, include those on the perfect crystal, and the semilocal search for the defect's structures."]}}